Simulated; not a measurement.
{"formula": "Ca2Ag2Si", "space_group": "Immm", "property": "orbital make-up of the electronic states", "method": {"name": "r²SCAN, with Löwdin's projections of the states", "program": "our DFT code", "known_error": "In our tests on 61 crystals, our DFT code and VASP agreed within 0.05 eV on a centre and 1 point on a share nine times in ten, but another choice of orbitals often changes a share by 10 to 60% of itself, and typically moves a centre by 0.1 eV, or by 0.3 for an early metal's d and 0.7 for a metal's p."}, "notes": ["Our DFT code projects the states on free atoms' orbitals, made orthogonal by Löwdin's method, and our own script averages over energy, so counts and shares are approximate.", "A shell's centre is the mean energy of the middle 80% of its filled states, over all its element's atoms, and its marks are the means around their 10% and 90% points. Its count includes its share of the bonds, so a formally empty shell has one too.", "Energies are from the Fermi level, and states are counted down to −12 eV, or −17 for Si 3p. A shell may have gaps between its marks, so its centre is a mean and needn't be a level. Weight in a distant band can pull a mark far out, and the centre too.", "Densities of states are of both spins, and are converged to about 5%, except beside narrow peaks and in dips. Those at the Fermi level are averaged over about 0.1 eV, so beside a steep edge they take in its tail.", "The empty d shell of Ca is projected on for the shares, and not for the counts.", "The d shell of Ca is wide enough to take in part of the neighbours' states, so its weight at the Fermi level can be too high."], "caution": "Some of these results are doubtful; see the notes after them.", "values": {"filled_shells": {"Ag 4d": {"electrons_per_atom": 9.8, "centre_eV": -5.57, "lower_mark_eV": -6.3, "upper_mark_eV": -4.7}, "Si 3p": {"electrons_per_atom": 4.0, "centre_eV": -2.44, "lower_mark_eV": -5.8, "upper_mark_eV": -0.8}}, "states_at_the_fermi_level_per_eV_per_atom": 0.28, "mean_states_per_eV_per_atom_in_ranges_from_the_fermi_level": {"−1.5 to 0 eV": 0.37, "−0.3 to 0 eV": 0.21, "0 to 0.3 eV": 0.47, "0 to 1.5 eV": 0.58}, "shares_at_the_fermi_level_percent": {"Ca 3d": 41, "Si 3p": 14, "Ag 4d": 3, "the rest": 42}, "states_at_the_fermi_level_per_eV_per_atom_of_its_element": {"Ca 3d": 0.28, "Ag 4d": 0.021, "Si 3p": 0.19}}, "structure": {"cell": {"a": 4.505, "b": 5.631, "c": 8.924}, "sites": [["Ca", "4i", 0, 0, 0.3063], ["Ag", "4g", 0, 0.2553, 0], ["Si", "2b", 0, 0.5, 0.5]], "relaxed_in": "r²SCAN", "starting_structure": "a calculated one from the Alexandria database"}, "ground_state": {"method": "r²SCAN", "program": "our DFT code", "energy_above_hull_meV_per_atom": 71, "magnetic_order": "none"}, "notes_on_the_results": {"notes": ["Within 1.5 eV of the Fermi level the density of states, per eV and atom and averaged over about 0.1 eV, is highest (0.78) at the upper end of that range. Within 1.5 eV of the Fermi level it is lowest (0.21) at −0.15 eV.", "The rest of the states lies in shells that aren't named, such as most elements' outer s, or in no orbital, as between the atoms. At the Fermi level it is so large that the named shells are a poor description. Most metals' empty p shells aren't projected on, so their neighbours' counts and shares take in part of that weight."]}, "run_times": {"this_property": ["Our DFT code, r²SCAN single point with density of states, 2 runs (5 atoms, 9×9×9 k-mesh, 16×16×16 k-mesh for the density of states): 18 to 35 s each on 16 vCPUs (Intel Xeon).", "Of these, the runs added for the analysis of the shells (methods run: r²SCAN) used 4.8 vCPU-minutes.", "Of these, the runs added for the analysis of the Fermi level (methods run: r²SCAN) used 9.3 vCPU-minutes.", "A calculation may also rest on runs that weren't added for it."]}}